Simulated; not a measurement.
{"formula": "NpCoC2", "space_group": "Amm2", "property": "magnetic ground state among collinear orders", "method": {"name": "r²SCAN", "program": "dft", "known_error": "On compounds of Ce, Yb and the actinides in our tests, it told rightly whether a magnet has a net moment or is an antiferromagnet in 29 of 41, and gave moments to 30 of 43 that have no magnetic order."}, "notes": ["The moments are spins alone, and a site's is that within a sphere whose radius is about 0.4 of its atom's shortest bond.", "The values with spin–orbit coupling rest on a further run, with no atom moved and the spins started along c. All the others leave it out. A small change in an actinide's spin doesn't show that the coupling matters little.", "A partly filled 5f shell has several states in r²SCAN, and a calculation can end in one that is up to 0.1 eV per atom above the lowest, with another gap and another ranking of the magnetic orders. In our tests, r²SCAN's volumes for metals with moments on uranium, plutonium or americium ran from 6% too small to 15% too large.", "The moments on neptunium are the spins alone, without the orbital moment, which opposes the spin and is usually as large or larger. The real moments on neptunium, and their order, may be quite different, and in many such metals they vanish.", "DFT can miss strong correlation in the 5f bands of neptunium, so the real states at the Fermi level may be quite different.", "r²SCAN can give a metal moments that are too large, or that the real one lacks, and can choose the wrong order."], "caution": "Some of these results are doubtful; see the notes after them.", "values": {"magnetic_order": "antiferromagnetic", "kind_of_order_is_decided_in_this_method": false, "net_moment_μB_per_formula_unit": 0.0, "site_moments_μB": {"Np": [3.3, -3.3], "Co": [0.04, -0.04]}, "with_spin_orbit": {"sizes_of_spin_moments_μB": {"Np": 3.09}}, "without_it_on_the_same_k_points": {"sizes_of_spin_moments_μB": {"Np": 3.3}}, "list_of_orders": [{"order": "the ground state's order (spins opposed in none of the Np–Np pairs at 3.67 Å, all at 3.77 Å and none at 6.08 Å)", "energy_meV_per_magnetic_atom": -1.1}, {"order": "parallel spins", "energy_meV_per_magnetic_atom": 0}, {"order": "spins opposed in none of the Np–Np pairs at 3.67 Å, half at 3.77 Å and none at 6.08 Å", "energy_meV_per_magnetic_atom": 1.2}, {"order": "spins opposed in none of the Np–Np pairs at 3.67 Å, 1/4 at 3.77 Å and half at 6.08 Å", "energy_meV_per_magnetic_atom": 8.7}, {"order": "spins opposed in all of the Np–Np pairs at 3.67 Å, half at 3.77 Å and none at 6.08 Å", "energy_meV_per_magnetic_atom": 17.1}]}, "structure": {"cell": {"a": 3.666, "b": 4.434, "c": 6.099}, "sites": [["Np", "2a", 0, 0, 0], ["Co", "2b", 0.5, 0, 0.3963], ["C", "4e", 0.5, 0.1571, 0.6973]], "relaxed_in": "r²SCAN", "starting_structure": "a calculated one, made by putting other elements into a structure from the Materials Project or the Crystallography Open Database and relaxing it with the learned potential PET-OMat"}, "ground_state": {"method": "r²SCAN", "program": "dft", "energy_above_hull_meV_per_atom": 0}, "notes_on_the_results": {"notes": ["By their coarse meshes of k-points, the list's energies can be several meV off.", "Learned potentials relaxed some other structures of this formula and put them higher, and DFT didn't calculate them, so one may still be lower.", "The magnetic order is undecided, since the lowest states are too close to rank with confidence. One of them has a net moment of 3.9 μB per formula unit, and the values are for another. Spins are parallel out to 3.67 Å, and opposed in all of the Np–Np pairs at 3.77 Å and in none at 4.43 Å. The spins form alternating (001) layers, 3.0 Å apart.", "This is the lowest state found from 12 collinear starts. The list's distances and energies, per Np, are from rougher runs with fewer k-points, on the structure relaxed from parallel spins. With the two compared states relaxed and with the full k-points, this state lies 2.9 meV per Np below parallel spins. The list leaves out further states, from +16.3 up.", "Spin–orbit coupling takes the ground state's density of states at the Fermi level from 0.40 to 0.51 per eV per atom."]}}